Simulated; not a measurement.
{"formula": "SrO", "space_group": "Fm-3m", "property": "point defect", "of": {"defect": "interstitial H"}, "method": {"name": "HSE06 supercell at one k-point, with the atoms held where r²SCAN left them after a search in PBEsol, and corrected for its size", "program": "VASP 6.6.1, with our DFT code for the band gap and the permittivities, and pydefect 0.10.1 for the correction", "known_error": "Hydrogen's levels were 0.09 eV from measured ones on average in eight semiconductors, though in wide gaps it came out deep where a shallow state is also seen."}, "notes": ["Charges from +1 to −1 were calculated, in a supercell of 54 atoms whose images lie 10.9 Å apart. There, at one mean-value k-point, away from Γ, VASP relaxed nine defect structures with PBEsol, and then, with r²SCAN, the best at each charge that the defect held. A relaxation stops, often at its first step in the second functional, once it is predicted to gain under 4 meV more in the first or 8 meV in the second, and that gain is counted. One that runs out of steps may have up to 50 meV left. The size correction (after Kumagai and Oba) uses a static permittivity of 17.0.", "Only the nearest neighbours are listed, so longer bonds may be left out.", "The remaining notes are on the crystal's structure and ground state.", "The gap in r²SCAN is typically 20 to 30% too narrow, by our tests."], "caution": "Some of these results are doubtful; see the notes after them.", "structure": {"cell": {"a": 5.16}, "sites": [["Sr", "4a", 0, 0, 0], ["O", "4b", 0.5, 0.5, 0.5]], "relaxed_in": "r²SCAN", "starting_structure": "a measured one from the Crystallography Open Database"}, "values": {"host_band_gap_eV": 4.8, "stable_charges": [1, -1], "transition_levels": [{"charges": "+1/-1", "above_valence_band_eV": 3.47, "below_conduction_band_eV": 1.33}]}, "ground_state": {"method": "r²SCAN", "program": "our DFT code", "energy_above_hull_meV_per_atom": 0, "magnetic_order": "none"}, "notes_on_the_results": {"notes": ["VASP then ran HSE06 on four of the defect's structures and on the perfect cell, with the atoms held. Those are the states that were stable in r²SCAN or might become so, and the hybrid hasn't tested any other charge. The valence-band top is the perfect cell's highest level, moved by r²SCAN's step from its k-point to the true top, and the gap of 4.8 eV is HSE06's by our DFT code.", "As the Fermi level rises through the gap, the defect's charge goes from +1 to −1. (+1/−1) lies 3.47 eV above the valence-band top and 1.33 eV below the conduction-band bottom. It takes more than one electron at once (negative U), and there the charge 0 lies 1.07 eV higher.", "Counting from the valence-band top, the study from r²SCAN's energies, in the same gap, has (+1/−1) at 3.39 eV.", "At a charge of +1, it has 1 O at 0.96 Å. At a charge of −1, it has 4 Sr at 2.19 Å and 4 O at 2.46 Å.", "HSE06 often makes so wide a gap too narrow, by a few tenths of an eV or, in the widest, by over 2 eV, so levels may lie further from one edge or both than is given, and one just inside the true gap may be missed.", "The remaining notes are on the crystal's structure and ground state.", "Learned potentials relaxed some other structures of this formula and put them higher, and DFT didn't calculate them, so one may still be lower."]}, "run_times": {"this_property": ["Our DFT code, r²SCAN single point (2 atoms, 7×7×7 k-mesh): 2 s on 4 vCPUs (AMD EPYC).", "Our DFT code, HSE06 single point with band energies (2 atoms, 5×5×5 k-mesh, bands at 2 k-points): 4 s on 16 vCPUs (AMD EPYC).", "Our DFT code, r²SCAN single point with band energies (2 atoms, 8×8×8 k-mesh, bands at 4 k-points): 2 s on 4 vCPUs (AMD EPYC).", "Our DFT code, r²SCAN DFPT Γ-point phonons, permittivity and Born charges with their ground state (2 atoms, 7×7×7 k-mesh, 7×7×7 k-mesh for the density and further k-points of its own for the field's response): 7 s on 4 vCPUs (AMD EPYC).", "pydefect, finite-size charge corrections, 15 runs: 2 to 4 s each on 4 vCPUs, summing to 35 s.", "Its runs, timed or not, include those on the perfect crystal, and the semilocal search for the defect's structures."]}}